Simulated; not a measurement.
{"formula": "NaEuS2", "space_group": "R-3m", "property": "phonon-limited electrical resistivity", "method": {"name": "Harmonic phonons and their coupling to each spin's electrons by linear response in PBEsol, without spin–orbit coupling, and then the Boltzmann equation with the spins held in the ground state's order, whose result our own script scales to the converged plasma energies", "program": "dft", "known_error": "It leaves out magnons and disorder of the spins, and in our tests it gave 0.24 to 0.79 times the measured resistivities of seven magnets that are ordered at 300 K, and Fe's current a polarisation of 21%, against 77% measured in a film (arXiv:2412.20531), but no crystal in those tests has f electrons among its bands."}, "notes": ["The mesh of phonons stands for a supercell 11 Å wide.", "The resistivity that is given without an axis is the inverse of the conductivity's mean over directions, any mean free path is a mean too, and each plasma energy a root mean square.", "The current is shared between the spins by Ziman's formula, as if only phonons scattered, and no collision flipped a spin.", "Magnons and disorder of the spins are left out. They add to the resistivity and mix the two spins' currents, the more so the nearer the ordering temperature is, which isn't calculated here. PBEsol treats the f electrons of Eu as ordinary band electrons, which is wrong where they are nearly localised.", "A magnet's phonons are interpolated plainly, with no correction from the mesh for the Fermi surface, which can put λ a fifth or more off.", "These numbers are for spins that are held in order, which can itself make directions differ. If the real crystal orders only below 300 K, or not at all, then at 300 K its current isn't polarised, and any disordered moments may scatter more than the phonons do.", "It's in PBEsol since we don't run r²SCAN's linear response on magnets.", "The remaining notes are on the crystal's structure and ground state.", "r²SCAN can make the volume of a compound of divalent Eu 5% too small. It also binds trivalent Eu too weakly, by about 0.6 eV for each Eu atom beyond its usual error, in our test against measurement.", "r²SCAN can choose the wrong magnetic order in a metal."], "caution": "Some of these results are doubtful; see the notes after them.", "structure": {"cell": {"a": 4.108, "c": 19.548}, "sites": [["Na", "3a", 0, 0, 0], ["Eu", "3b", 0, 0, 0.5], ["S", "6c", 0, 0, 0.2437]], "relaxed_in": "r²SCAN", "starting_structure": "a calculated one from the Materials Project"}, "values": {"resistivity_300K_microohm_cm": 59, "resistivity_by_axis_300K_microohm_cm": {"a": 43, "c": 250}, "current_weighted_mean_free_path_300K_nm": 4.6, "currents_spin_polarisation_towards_the_majority_percent": 100, "carriers_by_spin": {"majority": {"plasma_energy_eV": 1.9, "states_at_fermi_level_per_eV_per_atom": 1.19, "electron_phonon_coupling_lambda": 0.19, "transport_electron_phonon_coupling": 0.21}, "minority": {"has_next_to_no_states_at_fermi_level": true}}}, "ground_state": {"method": "r²SCAN", "program": "dft", "energy_above_hull_meV_per_atom": 38, "magnetic_order": "ferromagnetic", "kind_of_order_is_decided_in_this_method": false}, "notes_on_the_results": {"notes": ["The ground state is a semimetal, whose bands overlap by under 0.5 eV, so the values depend strongly on where the functional puts the bands' edges. Two such crystals that we compared with measurements got only about a third of their measured resistivities.", "The values aren't for the structure given, but for the one to which it relaxes again in PBEsol, where its volume is 3.5% smaller. The moments within its atoms' spheres are within 1% of the ground state's, and its net moment is 6.00 μB per formula unit, against the ground state's 6.00.", "Any mean free path isn't scaled to the converged plasma energies, and its convergence wasn't checked. With an eighth of the points on the mesh for the Fermi surface, the resistivity differs by up to 4%. For a spin that carries much of the current, the density of states on the mesh for the Fermi surface is 5% above the converged one, so λ is probably about as much too high. The phonons' own mesh wasn't refined. At q = (0, 0, 1.5) and q = (0.5, 0, 0.5) in the reciprocal axes of the cell that is given, where a distortion would double the primitive cell, the phonons are merely interpolated, so an instability there could be missed.", "The remaining notes are on the crystal's structure and ground state.", "Learned potentials relaxed some other structures of this formula and put them higher, and DFT didn't calculate them, so one may still be lower.", "Its Eu has a moment of about 6 μB, which marks it as trivalent, or nearly so. The real trivalent ion has no moment in its ground state, since its orbital moment, which is left out here, cancels its spin. r²SCAN also puts its one empty majority-spin 4f level at or just above the Fermi level, which closes any real gap or makes it far too narrow.", "The magnetic order is undecided, since the lowest states are too close to rank with confidence.", "r²SCAN puts europium's filled 4f states too high, which often closes a gap, and then makes its magnetic order unreliable. In that functional the crystal's electrons nearly fill whole bands, so the real one may well be a semiconductor."]}, "run_times": {"this_property": ["PBEsol single point (4 atoms, 108 k-points, spin-polarised): 5 s on 4 vCPUs (Intel Xeon).", "PBEsol relaxation (4 atoms, 500 k-points, spin-polarised, 5 steps): 12 s on 4 vCPUs (Intel Xeon).", "PBEsol relaxation (4 atoms, 2,704 k-points, spin-polarised, 3 steps): 20 s on 16 vCPUs (Intel Xeon).", "PBEsol DFPT electron–phonon coupling with its ground state and Boltzmann resistivity (4 atoms, 432 k-points, 16-point q-mesh, 8,192-point fine k- and q-mesh, spin-polarised): 7.4 min on 16 vCPUs (Intel Xeon).", "Together these used 2.1 vCPU-hours."]}}